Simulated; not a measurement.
{"formula": "SrPd2In2", "space_group": "Pnma", "property": "relaxed structure and formation energy", "method": {"name": "r²SCAN", "program": "dft", "known_error": "On alloys and other crystals with few anions or none in our tests, it missed measured formation enthalpies by 0.05 eV per atom and volumes by 1.5% on average. Its competing phases and elements may have used any of our builds. Put on one zero, their energies agreed within 0.13 meV per atom in nine of ten, but about one magnetic run in fifty ended in another state."}, "notes": ["A learned potential took the relaxation's first steps, and DFT finished it. No distortion of lower symmetry was looked for, except any that an order of spins or orbitals brings, so the crystal may be unstable against one.", "The hull is built from a list of measured and predicted phases of these elements, in the same method. Most of those were relaxed by a learned potential and then loosely by DFT, which in a few left the potential's cell as it was.", "In our tests the cohesive energies of 22 transition metals missed by 0.4 eV per atom on average, and a compound carries its elements' errors in proportion.", "The states at the Fermi level are averaged over about 0.1 eV.", "A label such as Pd1 counts that element's sites, in the structure's order.", "The formation energy is relative to fcc Sr (ferromagnetic in r²SCAN, unlike the real metal; the moments lower that metal by about 8 meV per Sr atom), fcc Pd (ferromagnetic in r²SCAN, unlike the real metal; the moments lower that metal by about 10 meV per Pd atom) and tetragonal In."], "values": {"formation_energy_eV_per_atom": -0.685, "energy_above_hull_meV_per_atom": 25, "cohesive_energy_eV_per_atom": 3.64, "band_gap_eV": 0.0, "states_at_fermi_level_per_eV_per_atom": 0.47, "unenhanced_sommerfeld_coefficient_mJ_per_K2_per_mol_of_atoms": 1.12, "density_g_per_cm3": 7.54, "volume_Å3_per_atom": 23.34, "magnetic_order": "none", "dimensions_of_bonding": 3, "is_polar": false, "nearest_neighbours_Å": {"Pd–In": 2.66, "Sr–Pd": 3.08}, "neighbours": {"Sr": "7 Pd at 3.08 to 3.53 Å and 9 In at 3.50 to 3.78 Å", "Pd1": "4 In (1 at 2.66, 2 at 2.74 and 1 at 2.76 Å), 2 Pd at 2.80 Å and 3 Sr (1 at 3.08 and 2 at 3.36 Å)", "Pd2": "5 In (3 at 2.72, 1 at 2.77 and 1 at 2.87 Å) and 4 Sr (2 at 3.48 and 2 at 3.53 Å)", "In1": "4 Pd (1 at 2.66, 2 at 2.72 and 1 at 2.77 Å), 4 In (2 at 3.11 and 2 at 3.39 Å) and 4 Sr (1 at 3.56, 1 at 3.57 and 2 at 3.78 Å) [distorted cuboctahedron]", "In2": "5 Pd at 2.72 to 2.87 Å, 2 In at 3.39 Å and 5 Sr (2 at 3.50, 1 at 3.73 and 2 at 3.76 Å)"}, "lowest_mixture_of_other_formulas": [{"formula": "SrPd3In2", "space_group": "P6mm", "share_of_atoms": 0.6, "formation_energy_eV_per_atom": -0.719, "structure_is_from": "our own calculations"}, {"formula": "SrPdIn2", "space_group": "Cmcm", "share_of_atoms": 0.4, "formation_energy_eV_per_atom": -0.697, "structure_is_from": "the Materials Project"}], "energy_above_that_mixture_meV_per_atom": 25}, "structure": {"cell": {"a": 8.52, "b": 4.575, "c": 11.978}, "sites": [["Sr", "4c", 0.2138, 0.25, 0.1632], ["Pd", "4c", 0.411, 0.25, 0.4774], ["Pd", "4c", 0.4712, 0.25, 0.8385], ["In", "4c", 0.1015, 0.25, 0.4495], ["In", "4c", 0.1357, 0.25, 0.8566]], "relaxed_in": "r²SCAN", "before_relaxation": {"source": "a guess, made by putting other elements into another crystal's structure, and relaxing or resizing it with learned potentials", "space_group": "Pnma", "cell": {"a": 8.52, "b": 4.54, "c": 12.063}, "sites": [["Sr", "4c", 0.2117, 0.25, 0.1623], ["Pd", "4c", 0.4099, 0.25, 0.4808], ["Pd", "4c", 0.4774, 0.25, 0.8364], ["In", "4c", 0.1017, 0.25, 0.4498], ["In", "4c", 0.1412, 0.25, 0.859]]}}, "notes_on_the_results": {"notes": ["Another structure of this formula, one from Alexandria in space group P4/nmm, lies 1 meV per atom below the crystal, which counts as a tie, and has nearly the same volume.", "The relaxed crystal is itself among the listed phases, one built by analogy with a form of SrAu₂In₂.", "No lower state came from starting with parallel spins."]}, "run_times": {"relaxation_and_ground_state": ["The learned potential PET-MAD, first guess at the structure, which DFT may not use (20 atoms): 16 s on 4 vCPUs (AMD EPYC).", "r²SCAN single point, 2 runs (20 atoms): 28 s (72 k-points, light settings) and 64 s (30 k-points, spin-polarised) on 4 vCPUs (Intel Xeon).", "r²SCAN single point, 3 runs (20 atoms): from 18 s to 26 s (both of those: 72 k-points, spin-polarised, light settings) on 16 vCPUs (Intel Xeon), summing to 69 s.", "r²SCAN relaxation (20 atoms, 96 k-points, 5 steps): 41 s on 16 vCPUs (Intel Xeon).", "r²SCAN single point with band energies (20 atoms, 120 k-points, bands at 117 k-points): 56 s on 16 vCPUs (Intel Xeon).", "Together these used 51 vCPU-minutes."]}}